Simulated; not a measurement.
{"formula": "TiV2Mn3", "space_group": "P4/mmm", "property": "magnetic ground state among collinear orders", "method": {"name": "r²SCAN", "program": "our DFT code", "known_error": "On metals of V to Ni other than oxides and halides in our tests, it told rightly whether a magnet has a net moment or is an antiferromagnet in 82 of 96, made strong magnets' net moments 14% too large on average, and gave moments to 13 of 22 that have no magnetic order. Its competing phases and elements may have used any of our builds. Put on one zero, their energies agreed within 0.13 meV per atom in nine of ten, but about one magnetic run in fifty ended in another state."}, "notes": ["The moments are spins alone, and a site's is that within a sphere whose radius is about 0.4 of its atom's shortest bond.", "A label such as Mn1 counts that element's sites, in the structure's order.", "Moments that are too large can reverse the polarisation's sign, as they do in iron.", "In our tests r²SCAN made most magnetic metals' net moments too large, a few by over half. A weak moment can be several times too large, and even a large one may not be real.", "r²SCAN's large moments on V made several metals' volumes over 5% too large in our tests."], "caution": "Some of these results are doubtful; see the notes after them.", "structure": {"cell": {"a": 2.971, "c": 9.04}, "sites": [["Ti", "1a", 0, 0, 0], ["V", "2g", 0, 0, 0.3336], ["Mn", "1d", 0.5, 0.5, 0.5], ["Mn", "2h", 0.5, 0.5, 0.1772]], "relaxed_in": "r²SCAN", "starting_structure": "a calculated one from the Open Quantum Materials Database"}, "values": {"magnetic_order": "ferrimagnetic", "kind_of_order_is_decided_in_this_method": true, "net_moment_μB_per_formula_unit": 1.26, "magnetisation_T": 0.18, "site_moments_μB": {"Ti": -0.92, "V": -1.84, "Mn1": 2.67, "Mn2": 2.22}, "spin_polarisation_at_fermi_level_percent": -24, "list_of_orders": [{"order": "the ground state's order (spins opposed in all of the Mn2–V pairs at 2.53 Å, none of the Mn1–Mn2 pairs at 2.92 Å, none of the Mn1–Mn1 pairs at 2.97 Å and none of the Mn2–Mn2 pairs at 3.22 Å)", "energy_meV_per_magnetic_atom": 0}, {"order": "spins opposed in all of the Mn2–V pairs at 2.53 Å, none of the Mn1–Mn2 pairs at 2.92 Å, none of the Mn1–Mn1 pairs at 2.97 Å and all of the Mn2–Mn2 pairs at 3.22 Å", "energy_meV_per_magnetic_atom": 16.6}, {"order": "spins opposed in half of the Mn1–Mn1 pairs at 2.97 Å (no moment on V and 0.4 μB on only 1/3 of the Mn)", "energy_meV_per_magnetic_atom": 192}]}, "ground_state": {"method": "r²SCAN", "program": "our DFT code", "energy_above_hull_meV_per_atom": 0}, "repeats": [{"of": "relaxation and ground state", "report": ["It gave no result. It was stopped before it finished."], "run_times": {"this_calculation": ["VASP, r²SCAN single point, 36 runs: from 2.4 min (6 atoms, 64 k-points, spin-polarised, light settings) to 3.8 h (12 atoms, 200 k-points, spin-polarised, light settings) on 4 vCPUs, summing to 28 h.", "VASP, r²SCAN single point, 6 runs (12 atoms, spin-polarised, light settings): from 85 min (196 k-points) to 2.5 h (200 k-points) on 16 vCPUs, summing to 12 h.", "The learned potential PET-OMat, finite-difference Hessian to precondition DFT's relaxation, 2 runs (6 atoms): 8 to 12 s each on 4 vCPUs (Intel Xeon).", "VASP, r²SCAN relaxation, 2 runs (6 atoms, spin-polarised): 6.0 min (256 k-points, 5 steps) and 13 min (588 k-points, 3 steps) on 16 vCPUs.", "VASP, r²SCAN single point, with its SCF unconverged, 15 runs (12 atoms, spin-polarised, light settings): from 1.7 h to 3.6 h (both of those: 216 k-points) on 16 vCPUs, summing to 43 h.", "VASP, r²SCAN single point, with its SCF unconverged (12 atoms, 200 k-points, spin-polarised, light settings): 4.1 h on 4 vCPUs (Intel Xeon).", "VASP, check of an input that wasn't run, unfinished, 8 runs: 2 to 3 s each on 16 vCPUs, summing to 17 s.", "VASP, check of an input that wasn't run, unfinished: 2 s on 4 vCPUs (AMD EPYC).", "Together these used 1008 vCPU-hours."]}}], "notes_on_the_results": {"notes": ["By their coarse meshes of k-points, the list's energies can be several meV off.", "The polarisation is averaged over about 0.1 eV, and is negative since it favours the minority spin.", "Spins are opposed in all of the Mn2–V pairs at 2.53 Å and in all of the Mn1–V pairs at 2.58 Å.", "This is the lowest state found from 36 collinear starts. The list's distances and energies, per V or Mn atom, are from rougher runs with fewer k-points, on the structure relaxed from parallel spins. Some spins of a parallel start turned over by themselves, so there is no relaxed parallel state to compare with. One of the rougher runs did end with its spins parallel on Mn1 with Mn2 opposed (no moment on V and 0.2 μB on only 1/3 of the Mn), at +192 on the list's scale. The list leaves out further states, from +192 up."]}}